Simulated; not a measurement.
{"formula": "Na4Ac3NpS8", "space_group": "R-3m", "property": "band gap", "method": {"name": "HSE06, without phonons or spin–orbit coupling", "program": "dft", "known_error": "We have no test on such magnets, and in our tests on four magnetic dioxides of actinides HSE06 missed the measured gap by 0.3 eV on average."}, "notes": ["Whether the gap is direct is left open, since the calculated cell is nearly 4 copies of a smaller one, whose bands it folds together.", "Spin–orbit coupling, which is left out, splits a partly filled f shell, and may change this gap markedly.", "The remaining notes are on the crystal's structure and ground state.", "A partly filled 5f shell has several states in r²SCAN, and a calculation can end in one that is up to 0.1 eV per atom above the lowest, with another gap and another ranking of the magnetic orders.", "The ground state's moments on neptunium are the spins alone, without the orbital moments that spin–orbit coupling brings. The real moments on neptunium, and their order, may be quite different, or they may vanish.", "r²SCAN puts the filled 5f levels of neptunium too high and the empty ones too low, so the real gap may be much wider than r²SCAN's.", "r²SCAN+rVV10 can choose the wrong magnetic order, or give one to a crystal that really has none."], "caution": "The crystal's structure or ground state is in some doubt; see the notes after the results.", "structure": {"cell": {"a": 8.569, "c": 19.736}, "sites": [["Na", "3a", 0, 0, 0], ["Na", "9e", 0.5, 0, 0], ["Ac", "9d", 0.5, 0, 0.5], ["Np", "3b", 0, 0, 0.5], ["S", "6c", 0, 0, 0.2494], ["S", "18h", 0.1607, 0.8393, 0.5802]], "relaxed_in": "r²SCAN+rVV10", "starting_structure": "a calculated one from the Alexandria database"}, "values": {"band_gap_eV": 2.2, "gap_type": null, "least_direct_gap_eV": null, "band_gap_with_spin_orbit_eV": null}, "ground_state": {"method": "r²SCAN+rVV10", "program": "dft", "energy_above_hull_meV_per_atom": 14, "band_gap_eV": 1.26, "band_gap_with_spin_orbit_eV": 1.01, "magnetic_order": "ferromagnetic", "kind_of_order_is_decided_in_this_method": false}, "notes_on_the_results": {"notes": ["HSE06 with spin–orbit coupling isn't set up here for magnets. The change that the coupling makes in r²SCAN+rVV10 would leave a gap of 1.94 eV, but what it does to this partly filled shell there needn't hold in HSE06.", "The remaining notes are on the crystal's structure and ground state.", "The magnetic order is undecided, since the lowest states are too close to rank with confidence.", "The gap depends on the order: in r²SCAN+rVV10 and on the same k-points, another state, with opposed spins and no net moment, has a gap that is 0.07 eV wider.", "A run with spin–orbit coupling can settle in several states, so it was started both afresh and from the saved density of a run without the coupling. The start from the density gives the values with the coupling, since it ended 96 meV per Np atom below the fresh start, which had a gap of 0.91 eV. These starts can't rule out a still lower state. Each run that read the density was on the DFT code, and its time includes a repeat of the run that saved it."]}, "run_times": {"this_property": ["HSE06 single point with band energies, 2 runs (16 atoms, 16 k-points, bands at 2 k-points, spin-polarised): 2.9 min each on 32 vCPUs (Intel Xeon).", "PBEsol+U single point, 2 runs (16 atoms, 9 k-points, spin-polarised): 17 to 68 s each on 4 vCPUs (Intel Xeon).", "PBEsol+U search for the lowest filling of the orbitals (16 atoms, 9 k-points, spin-polarised, light settings): 43 s on 4 vCPUs (Intel Xeon).", "Together these used 3.2 vCPU-hours."]}}